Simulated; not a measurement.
{"formula": "Ca4ZnO5", "space_group": "I4", "property": "Seebeck coefficient against doping and temperature", "of": {"carriers": "holes"}, "method": {"name": "Boltzmann equation at a constant relaxation time, on HSE06's bands with spin–orbit coupling, as our own script fitted them to its levels and r²SCAN's", "program": "The DFT code and BoltzTraP2 26.3.1", "known_error": "In our only tests with gaps over 1 eV in r²SCAN, on three oxides and TiCoSb, whose gaps reach 2.2 eV, it fell short of all 14 measured coefficients, typically by a third."}, "notes": ["BoltzTraP2 interpolated the bands from 252 k-points that symmetry leaves distinct, and misses further points near the edges by about 1 meV.", "Each mass is that of one parabolic band with as many holes and the same conductivity or Seebeck coefficient.", "The values without an axis are for grains of all orientations side by side.", "While one sign of carrier conducts, the coefficient depends on how the relaxation time changes with energy, and not on its length. The second set of values has scattering in proportion to the density of states, which in doped crystals missed measurements by more, nearly always falling short, and sometimes had the wrong sign.", "Doping only moves the Fermi level in the static crystal's bands, which is crude at 10²¹ per cm³. Phonon drag and polarons are left out, and whether the crystal can be so doped or so heated isn't calculated.", "The remaining notes are on the crystal's structure and ground state.", "The gap in r²SCAN is typically 20 to 30% too narrow, by our tests."], "caution": "Some of these results are doubtful; see the notes after them.", "values": {"net_doping_per_cm3": [1e+18, 1e+19, 1e+20, 1e+21], "seebeck_coefficient_microvolt_per_K": {"300 K": [797, 598, 400, 200], "600 K": [843, 645, 447, 247], "900 K": [877, 679, 481, 282]}, "seebeck_coefficient_with_scattering_by_density_of_states_microvolt_per_K": {"300 K": [778, 580, 382, 184], "600 K": [831, 632, 434, 236], "900 K": [874, 676, 478, 280]}, "seebeck_coefficient_by_axis_microvolt_per_K": {"a": {"300 K": [808, 609, 411, 212], "600 K": [862, 664, 466, 267], "900 K": [902, 703, 505, 307]}, "c": {"300 K": [792, 593, 394, 194], "600 K": [833, 634, 436, 236], "900 K": [861, 663, 465, 266]}}, "conductivity_over_relaxation_time_1e18_per_ohm_m_s": {"300 K": [0.01, 0.1, 1.0, 10], "600 K": [0.0078, 0.078, 0.77, 7.4], "900 K": [0.0061, 0.061, 0.61, 5.9]}, "conductivity_over_relaxation_time_by_axis_1e18_per_ohm_m_s": {"a": {"300 K": [0.005, 0.05, 0.5, 4.9], "600 K": [0.0042, 0.042, 0.42, 4.1], "900 K": [0.0037, 0.037, 0.37, 3.6]}, "c": {"300 K": [0.021, 0.21, 2.1, 20], "600 K": [0.015, 0.15, 1.5, 14], "900 K": [0.011, 0.11, 1.1, 10]}}, "fermi_level_below_the_valence_band_top_eV": {"300 K": [-0.18, -0.12, -0.06, 0.0], "600 K": [-0.42, -0.3, -0.18, -0.05], "900 K": [-0.66, -0.49, -0.31, -0.12]}, "conductivity_mass_in_electron_masses": {"300 K": [2.7, 2.7, 2.7, 2.8], "600 K": [3.6, 3.6, 3.6, 3.8], "900 K": [4.6, 4.6, 4.6, 4.8]}, "seebeck_mass_in_electron_masses": {"300 K": [10, 10, 10, 9.6], "600 K": [7.5, 7.5, 7.5, 7.2], "900 K": [6.5, 6.5, 6.5, 6.4]}, "highest_power_factor_over_relaxation_time_1e10_W_per_m_K2_s": {"300 K": 40, "600 K": 46, "900 K": 47}, "doping_at_that_power_factor_per_cm3": {"300 K": 1e+21, "600 K": 1e+21, "900 K": 1e+21}, "seebeck_coefficient_at_that_power_factor_microvolt_per_K": {"300 K": 200, "600 K": 247, "900 K": 282}, "gap_of_these_bands_eV": 4.87}, "structure": {"cell": {"a": 7.385, "c": 4.776}, "sites": [["Ca", "8c", 0.1011, 0.2965, 0], ["Zn", "2a", 0, 0, 0.4659], ["O", "2a", 0, 0, 0.0358], ["O", "8c", 0.0942, 0.2891, 0.5036]], "relaxed_in": "r²SCAN", "starting_structure": "a calculated one from the Alexandria database"}, "ground_state": {"method": "r²SCAN", "program": "dft", "energy_above_hull_meV_per_atom": 61, "magnetic_order": "none"}, "notes_on_the_results": {"notes": ["The bands are r²SCAN's, corrected by a fit to HSE06's own levels at 43 k-points. Near the edges the fit misses a point that is left out of it by about 3 meV, on average.", "The bands have a gap of 4.87 eV, against a gap of 3.88 eV in r²SCAN with spin–orbit coupling.", "Within 0.3 eV of their top, the valence bands have maxima at a point near k = (0.24, 0.14, 0) (4 valleys), at the zone-boundary point k = (0.5, 0, 0.5) (one valley, 0.01 eV lower), at Γ (one valley, 0.04 eV lower), at Γ (one valley, 0.09 eV lower) and further off at other points. Here k is in the reciprocal axes of the conventional cell. Valleys with a barrier of under 15 meV between them count as one.", "The highest power factor is sought among the dopings of 10¹⁷ to 10²¹ per cm³ that give the coefficient the carriers' own sign, and leave the Fermi level within 0.5 eV of the gap. At 300, 600 and 900 K it is still rising at one of those limits."]}, "run_times": {"this_property": ["r²SCAN+SOC single point with band energies, 4 runs (10 atoms, 81 k-points): from 12 s (bands at 21 k-points) to 46 s (bands at 165 k-points) on 16 vCPUs (AMD EPYC), summing to 89 s.", "r²SCAN+SOC single point with band energies, 2 runs (10 atoms, 81 k-points): 17 s (bands at 3 k-points) and 20 s (bands at 9 k-points) on 4 vCPUs (AMD EPYC).", "Gaussian-process model of a hybrid's correction to the bands, 3 runs: 2 to 3 s each on 4 vCPUs (AMD EPYC), summing to 7 s.", "HSE06+SOC single point with band energies, 2 runs (10 atoms, 45 k-points, light settings): 70 s (bands at 15 k-points) and 97 s (bands at 19 k-points) on 16 vCPUs (AMD EPYC).", "BoltzTraP2, band interpolation and Boltzmann transport (10 atoms, 24 bands, 252 irreducible k-points): 11 s on 4 vCPUs (AMD EPYC).", "BoltzTraP2, band interpolation and search for valleys (10 atoms, 24 bands, 252 irreducible k-points): 5 s on 4 vCPUs (AMD EPYC).", "Together these used 72 vCPU-minutes."]}}